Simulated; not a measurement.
{"formula": "Ca3Se2S", "space_group": "P-3m1", "property": "Bader charges", "method": {"name": "r²SCAN+rVV10, with Bader's analysis of the density", "program": "our DFT code", "known_error": "In our tests on over 100 crystals, our DFT code's and VASP's mean charges of an element differed by 0.01 e in the median, and by about 0.3 e at most, in perchlorates, where our DFT code's match a calculation with all the electrons."}, "notes": ["A Bader charge is not an oxidation state: in a salt it's usually smaller, and in an alloy it also counts how the atoms share the space.", "Our own script averages the atoms' charges, and gives any maximum of the density on a bond between two like atoms of a non-metal or metalloid to those atoms.", "The remaining notes are on the crystal's structure and ground state.", "The gap in r²SCAN+rVV10 is typically 20 to 30% too narrow, by our tests."], "values": {"mean_charges_e": {"Ca": 1.5, "Se": -1.49, "S": -1.53}, "mean_basin_volumes_Å3": {"Ca": 13.6, "Se": 37.0, "S": 33.8}}, "structure": {"cell": {"a": 4.122, "c": 10.1}, "sites": [["Ca", "1a", 0, 0, 0], ["Ca", "2d", "1/3", "2/3", 0.341], ["Se", "2d", "1/3", "2/3", 0.8296], ["S", "1b", 0, 0, 0.5]], "relaxed_in": "r²SCAN+rVV10", "starting_structure": "a calculated one from the Open Quantum Materials Database"}, "ground_state": {"method": "r²SCAN+rVV10", "program": "our DFT code", "energy_above_hull_meV_per_atom": 6, "magnetic_order": "none"}, "run_times": {"this_property": ["Our DFT code, r²SCAN+rVV10 single point with Bader charges (6 atoms, 243 k-points): 10 s on 4 vCPUs (AMD EPYC)."]}}